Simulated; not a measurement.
{"formula": "Rb2LiAlF6", "space_group": "R-3m", "property": "spin–orbit splittings at the band edges", "method": {"name": "r²SCAN with spin–orbit coupling", "program": "dft", "known_error": "In our tests on 11 semiconductors with no atom heavier than tellurium, r²SCAN's split-off energies were typically 5% under the measured ones (in Carrier and Wei, arXiv:cond-mat/0403409), while its gaps are usually too narrow, and its spin splittings have had only one test against measurement (Sakano et al., arXiv:1205.3005)."}, "notes": ["The bands, and so the gap, were made self-consistent with spin–orbit coupling, with no atom moved.", "The crystal has an inversion, which with time reversal keeps every level twofold, so no band's spins are split.", "The remaining notes are on the crystal's structure and ground state.", "The gap of a halide in r²SCAN is typically 25 to 35% too narrow, by our tests."], "values": {"r²SCAN_gap_without_the_coupling_eV": 8.5, "r²SCAN_gap_with_the_coupling_eV": 8.5, "valence_top_at": "Γ", "conduction_bottom_at": "Γ", "valence_spin_splitting_meV": 0, "valence_spin_splitting_coefficient_α_eV_Å": 0, "conduction_spin_splitting_meV": 0, "conduction_spin_splitting_coefficient_α_eV_Å": 0}, "structure": {"cell": {"a": 5.782, "c": 27.933}, "sites": [["Rb", "6c", 0, 0, 0.1276], ["Rb", "6c", 0, 0, 0.2823], ["Li", "6c", 0, 0, 0.4036], ["Al", "3a", 0, 0, 0], ["Al", "3b", 0, 0, 0.5], ["F", "18h", 0.1437, 0.8563, 0.4608], ["F", "18h", 0.1509, 0.8491, 0.0371]], "relaxed_in": "r²SCAN", "starting_structure": "a calculated one from the Open Quantum Materials Database"}, "ground_state": {"method": "r²SCAN", "program": "dft", "energy_above_hull_meV_per_atom": 0, "magnetic_order": "none"}, "notes_on_the_results": {"notes": ["Without the coupling, neither edge is a threefold level that lies clear of the other bands, so no split-off energy is given."]}, "run_times": {"this_property": ["r²SCAN+SOC single point with band energies (20 atoms, 32 k-points, with a search for the band edges over many further k-points): 7 s on 16 vCPUs (AMD EPYC)."]}}